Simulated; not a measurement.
{"molecule": "PMe2(OiPr)", "what": "How isopropoxydimethylphosphine ionises, takes up an electron and breaks into ions, in the gas", "formula": "C5H13OP", "ligands": {"Me": "methyl", "OiPr": "isopropoxo"}, "about": "Each species is calculated as one molecule in vacuum, in its lowest form found. Molecules are chosen to fill series, and some have never been made.", "series": ["The ions of MMe2(OiPr), in the gas", "The ions of P(OiPr)X2, in the gas", "The ions of PMe2X, in the gas", "Ions by the loss of Me from MMe2(OiPr), in the gas", "Ions by the loss of X from P(OiPr)X2, in the gas", "Ions by the loss of Me from PMe2X, in the gas", "Ions by the loss of OiPr from MMe2(OiPr), in the gas", "Ions by the loss of OiPr from P(OiPr)X2, in the gas", "Ions by the loss of X from PMe2X, in the gas"], "method": {"program": "PySCF 2.15.1, with density fitting. Our own code converges most of its orbitals, by direct minimisation, moves the atoms, and does some of its sums in a faster order.", "structures": "Relaxed in ωB97X-D3(BJ) and def2-TZVP (def2-SVP on C and H past 12 atoms), with core potentials beyond Kr, and with diffuse s and p functions for an anion. Differences of its forces gave the harmonic vibrations. Hirshfeld's charges and spins rest on spherical, spin-restricted Hartree–Fock atoms in their ground configurations, with fractional fillings.", "search": "A neutral's shapes, conformers and spins were searched with the learned potential OrbMol-v2, and then with DFT. Each ion was relaxed in its likely spins, first in def2-SVP, from the neutral's structure, from forms that the potential proposed and, with up to 8 atoms, from stretched and bent ones. It's the lowest form that any start reached, even if its bonds changed. Other isomers weren't searched for, and may lie lower.", "energies": "Differences of single points on those structures, with all electrons and scalar relativity (X2C), in x2c-TZVPPall with diffuse s, p and d functions (on H, x2c-TZVPall with a diffuse s). Each electronic state is the lowest found in ωB97X-D3(BJ), and the other methods start from it. Open shells are unrestricted, and so is a singlet where that was found to lower it. The main method is ωB97M-V, whose VV10 term is added after convergence, and B2GP-PLYP is a double hybrid. Each species has the spin that is lowest in ωB97M-V, unless all three other functionals put another lower. PBE0, and r²SCAN more so, tend to spread a hole or an extra electron too widely, which makes such ions too stable. An anion counts only if it holds its electron, in ωB97M-V and at its own structure, since the energy of one that doesn't depends on the basis.", "CCSD(T)": "On BHandHLYP's determinant of the same state, in x2c-QZVPPall with diffuse s to f functions (on H, x2c-TZVPPall with diffuse s and p). The empty orbitals are cut to the natural ones with fillings over about 10⁻⁴, and MP2 adds the rest. The valence is correlated, with the outer core of groups 1 to 12 and the filled d shell of groups 13 and 14. It isn't extrapolated to a complete basis.", "shared_terms": "Every method's value includes the same spin–orbit shift, from two-component X2C with Boettger's screening, in a split-valence basis, with 30% exact and 70% non-collinear Slater exchange, whose spin part is scaled where a transition metal's spin would otherwise change. In tests that scaling itself lowered a state by up to 0.14 eV (2% of an ionisation energy), and which states had it isn't recorded. The shift can also miss much of a degenerate level's lowering, which matters most in small radicals of heavy metals. Adiabatic values and thresholds are for 0 K, with the same unscaled zero-point energies. Vertical ones have none. An affinity is positive where the anion lies below the neutral.", "neutrals_whose_search_was_refined_in_PBE0-D3(BJ)_in_dft": ["PMe2(OiPr)", "CH3", "PMe2", "OiPr"]}, "checks_against_measurements": ["On 58 measured vertical ionisation energies of main-group molecules (all closed-shell, and mostly halides, hydrides and organics), ωB97M-V is off by a mean of 0.14 eV (1.3%), which passes the limit of 3% that was set beforehand, as do its trends. It had no case like this one, so this counts as unchecked.", "On 34 measured adiabatic ionisation energies of main-group molecules (mostly small hydrides, halides and alkyls, and none of Ga, In, Sn or Zn), ωB97M-V is off by a mean of 0.16 eV (1.6%), which passes the limit of 3% that was set beforehand, as do its trends. It had no case like this one, so this counts as unchecked.", "On 16 measured thresholds of dissociative ionisation (of halomethanes, three hydrides and three carbonyls), ωB97M-V is off by a mean of 0.25 eV (2.1%), which passes the limit of 3% that was set beforehand, as do its trends. It had no case like this one, so this counts as unchecked.", "Vertical affinities and the other thresholds have no check of their own."], "check_of_the_search": "120 of these molecules, of up to 25 atoms, were drawn at random and calculated again from other starts, with twice the search. Of 63 main-group ones, 59 kept their ionisation energies and adiabatic affinity within 0.05 eV (about 0.5% of an ionisation energy), and in 1 a value changed by over 0.2 eV or only one search found the ion. Of 57 with a transition metal, 54 kept their ionisation energies and adiabatic affinity within 0.05 eV (about 0.5% of an ionisation energy), and in none a value changed by over 0.2 eV or only one search found the ion.", "check_in_a_second_code": "Psi4 1.11 repeated ωB97M-V's single points for 56 small molecules drawn at random, from its own first guess and with no search for the electronic state. Of 99 adiabatic ionisation energies and affinities, 88 agree within 0.02 eV (about 0.2% of an ionisation energy, or 1% of an affinity), and 9 differ by over 0.1 eV. In 8 of those Psi4's total energies are the higher, as they would be if it stopped in a higher state. The median difference is 0.3 meV. ", "ionisation": {"vertical_ionisation_energy": {"eV": {"ωB97M-V": 8.48, "PBE0-D3(BJ)": 8.29, "r²SCAN-D4": 8.2, "B2GP-PLYP-D3(BJ)": 8.39, "CCSD(T)": 8.55}, "agreement": "They agree on its sign, and span 0.35 eV (4% of ωB97M-V's).", "of_which_eV": {"spin–orbit": 0.0}}, "adiabatic_ionisation_energy": {"eV": {"ωB97M-V": 7.57, "PBE0-D3(BJ)": 7.36, "r²SCAN-D4": 7.27, "B2GP-PLYP-D3(BJ)": 7.45, "CCSD(T)": 7.62}, "agreement": "They agree on its sign, and span 0.35 eV (5% of ωB97M-V's).", "of_which_eV": {"zero-point": 0.0, "spin–orbit": 0.0}}, "the_ion's_relaxation_from_the_neutral's_structure_in_ωB97M-V_eV": -0.91, "the_orbital_that_is_emptied_in_ωB97M-V": {"percent_on": {"P 3p": 54, "P 3s": 14, "O 2p": 13, "H 1s": 8, "C 2p": 8}, "rms_radius_Å": 1.7, "without_that_electron_it_is_a": "doublet"}}, "attachment": {"notes": ["At the neutral's structure, PMe2(OiPr)⁻ isn't bound in these calculations, so no vertical affinity is given.", "No form of PMe2(OiPr)⁻ was found that holds its electron and lies less than 1 eV above PMe2(OiPr), in ωB97X-D3(BJ) and without zero-point energy."]}, "breaking": {"a_threshold_is": "The least energy that an electron has to bring, for two parts at rest in their lowest forms. An ion can appear later than that, since no barrier or rate of breaking is calculated, and attachment happens only at the molecule's resonances, which aren't calculated either. A negative threshold means that the step gives out energy. To break a bond into neutrals or an ion pair, an electron usually has to excite the molecule first, which can take several eV more than the energy given. Only the breaks that are listed were calculated, and another, such as one within a ligand or the loss of H2 or HX, may need less.", "breaks": [{"parts": [{"species": "PMe(OiPr)", "name": "isopropoxo(methyl)phosphorus", "spins": {"PMe(OiPr)": "doublet", "PMe(OiPr)⁺": "singlet", "PMe(OiPr)⁻": "singlet"}, "in_ωB97M-V_eV": {"adiabatic ionisation energy": 6.8, "adiabatic electron affinity": 0.52}}, {"species": "CH3", "name": "methyl radical", "spins": {"CH3": "doublet", "CH3⁺": "singlet", "CH3⁻": "singlet"}, "in_ωB97M-V_eV": {"adiabatic ionisation energy": 9.74, "adiabatic electron affinity": 0.05}}], "thresholds": [{"bond dissociation energy at 0 K": "PMe2(OiPr) → PMe(OiPr) + CH3", "eV": {"ωB97M-V": 3.05, "PBE0-D3(BJ)": 2.92, "r²SCAN-D4": 2.73, "B2GP-PLYP-D3(BJ)": 2.92, "CCSD(T)": 3.02}, "agreement": "They agree on its sign, and span 0.32 eV (10% of ωB97M-V's).", "of_which_eV": {"zero-point": -0.24, "spin–orbit": 0.0}}, {"dissociative ionisation": "e⁻ + PMe2(OiPr) → PMe(OiPr)⁺ + CH3 + 2 e⁻", "eV": {"ωB97M-V": 9.85, "PBE0-D3(BJ)": 9.91, "r²SCAN-D4": 9.72, "B2GP-PLYP-D3(BJ)": 9.79, "CCSD(T)": 9.92}, "agreement": "They agree on its sign, and span 0.20 eV (2% of ωB97M-V's).", "of_which_eV": {"zero-point": -0.25, "spin–orbit": 0.0}, "dissociation_energy_of_PMe2(OiPr)⁺_into_these_in_ωB97M-V_eV": 2.28}, {"dissociative ionisation": "e⁻ + PMe2(OiPr) → PMe(OiPr) + CH3⁺ + 2 e⁻", "eV": {"ωB97M-V": 12.79, "PBE0-D3(BJ)": 12.91, "r²SCAN-D4": 12.88, "B2GP-PLYP-D3(BJ)": 12.69, "CCSD(T)": 12.82}, "agreement": "They agree on its sign, and span 0.22 eV (2% of ωB97M-V's).", "of_which_eV": {"zero-point": -0.2, "spin–orbit": 0.0}, "dissociation_energy_of_PMe2(OiPr)⁺_into_these_in_ωB97M-V_eV": 5.21}, {"dissociative attachment": "e⁻ + PMe2(OiPr) → PMe(OiPr)⁻ + CH3", "eV": {"ωB97M-V": 2.54, "PBE0-D3(BJ)": 2.53, "r²SCAN-D4": 2.36, "B2GP-PLYP-D3(BJ)": 2.51, "CCSD(T)": 2.47}, "agreement": "They agree on its sign, and span 0.18 eV (7% of ωB97M-V's).", "of_which_eV": {"zero-point": -0.29, "spin–orbit": 0.0}}, {"dissociative attachment": "e⁻ + PMe2(OiPr) → PMe(OiPr) + CH3⁻", "eV": {"ωB97M-V": 3.0, "PBE0-D3(BJ)": 2.99, "r²SCAN-D4": 2.86, "B2GP-PLYP-D3(BJ)": 2.96, "CCSD(T)": 2.96}, "agreement": "They agree on its sign, and span 0.14 eV (5% of ωB97M-V's).", "of_which_eV": {"zero-point": -0.27, "spin–orbit": 0.0}}, {"ion pair": "e⁻ + PMe2(OiPr) → PMe(OiPr)⁺ + CH3⁻ + e⁻", "eV": {"ωB97M-V": 9.8, "PBE0-D3(BJ)": 9.98, "r²SCAN-D4": 9.85, "B2GP-PLYP-D3(BJ)": 9.84, "CCSD(T)": 9.87}, "agreement": "They agree on its sign, and span 0.18 eV (2% of ωB97M-V's).", "of_which_eV": {"zero-point": -0.28, "spin–orbit": 0.0}}]}, {"parts": [{"species": "PMe2", "name": "dimethylphosphorus", "spins": {"PMe2": "doublet", "PMe2⁺": "singlet", "PMe2⁻": "singlet"}, "in_ωB97M-V_eV": {"adiabatic ionisation energy": 7.76, "adiabatic electron affinity": 0.6}}, {"species": "OiPr", "name": "isopropoxyl radical", "spins": {"OiPr": "doublet", "OiPr⁺": "singlet", "OiPr⁻": "singlet"}, "in_ωB97M-V_eV": {"adiabatic ionisation energy, to OiPr⁺ (rearranged)": 5.56, "adiabatic electron affinity": 1.72}, "notes": ["OiPr⁺ has 1 stretched or broken C–H bond (1.89 Å) and 1 new O–H contact at a bonding distance (0.98 Å).", "In the search's def2-SVP, the lowest form with the neutral's bonds is a triplet 4.2 eV higher, which may not be a minimum."]}], "thresholds": [{"bond dissociation energy at 0 K": "PMe2(OiPr) → PMe2 + OiPr", "eV": {"ωB97M-V": 3.7, "PBE0-D3(BJ)": 3.46, "r²SCAN-D4": 3.38, "B2GP-PLYP-D3(BJ)": 3.66, "CCSD(T)": 3.74}, "agreement": "They agree on its sign, and span 0.36 eV (10% of ωB97M-V's).", "of_which_eV": {"zero-point": -0.16, "spin–orbit": 0.0}}, {"dissociative ionisation": "e⁻ + PMe2(OiPr) → PMe2⁺ + OiPr + 2 e⁻", "eV": {"ωB97M-V": 11.47, "PBE0-D3(BJ)": 11.44, "r²SCAN-D4": 11.42, "B2GP-PLYP-D3(BJ)": 11.58, "CCSD(T)": 11.69}, "agreement": "They agree on its sign, and span 0.27 eV (2% of ωB97M-V's).", "of_which_eV": {"zero-point": -0.21, "spin–orbit": 0.0}, "dissociation_energy_of_PMe2(OiPr)⁺_into_these_in_ωB97M-V_eV": 3.89}, {"dissociative ionisation": "e⁻ + PMe2(OiPr) → PMe2 + OiPr⁺ (rearranged) + 2 e⁻", "eV": {"ωB97M-V": 9.26, "PBE0-D3(BJ)": 9.11, "r²SCAN-D4": 9.06, "B2GP-PLYP-D3(BJ)": 9.25, "CCSD(T)": 9.41}, "agreement": "They agree on its sign, and span 0.35 eV (4% of ωB97M-V's).", "of_which_eV": {"zero-point": -0.11, "spin–orbit": 0.0}, "dissociation_energy_of_PMe2(OiPr)⁺_into_these_in_ωB97M-V_eV": 1.69}, {"dissociative attachment": "e⁻ + PMe2(OiPr) → PMe2⁻ + OiPr", "eV": {"ωB97M-V": 3.1, "PBE0-D3(BJ)": 2.99, "r²SCAN-D4": 2.92, "B2GP-PLYP-D3(BJ)": 3.15, "CCSD(T)": 3.12}, "agreement": "They agree on its sign, and span 0.23 eV (7% of ωB97M-V's).", "of_which_eV": {"zero-point": -0.2, "spin–orbit": 0.0}}, {"dissociative attachment": "e⁻ + PMe2(OiPr) → PMe2 + OiPr⁻", "eV": {"ωB97M-V": 1.98, "PBE0-D3(BJ)": 1.83, "r²SCAN-D4": 1.7, "B2GP-PLYP-D3(BJ)": 1.88, "CCSD(T)": 1.92}, "agreement": "They agree on its sign, and span 0.28 eV (14% of ωB97M-V's).", "of_which_eV": {"zero-point": -0.21, "spin–orbit": 0.0}}, {"ion pair": "e⁻ + PMe2(OiPr) → PMe2⁻ + OiPr⁺ (rearranged) + e⁻", "eV": {"ωB97M-V": 8.66, "PBE0-D3(BJ)": 8.64, "r²SCAN-D4": 8.6, "B2GP-PLYP-D3(BJ)": 8.74, "CCSD(T)": 8.78}, "agreement": "They agree on its sign, and span 0.18 eV (2% of ωB97M-V's).", "of_which_eV": {"zero-point": -0.14, "spin–orbit": 0.0}}]}], "notes": ["In ωB97M-V the lowest dissociative ionisation here is e⁻ + PMe2(OiPr) → PMe2 + OiPr⁺ (rearranged) + 2 e⁻, at 9.26 eV. It's the lowest in the other methods too.", "Of the thresholds given, the lowest whose ion keeps its own bonds is e⁻ + PMe2(OiPr) → PMe(OiPr)⁺ + CH3 + 2 e⁻, at 9.85 eV.", "In ωB97M-V the lowest dissociative attachment here is e⁻ + PMe2(OiPr) → PMe2 + OiPr⁻, at 1.98 eV. It's the lowest in the other methods too."]}, "structures": [{"species": "PMe2(OiPr)", "spin": "singlet", "in_ωB97X-D3(BJ)": {"parts": [{"part": "P", "count": 1, "Hirshfeld_charge_e": 0.17}, {"part": "Me", "count": 2, "distances_Å": {"P–C": 1.829}, "Hirshfeld_charge_e": -0.03}, {"part": "OiPr", "count": 1, "distances_Å": {"P–O": 1.654}, "Hirshfeld_charge_e": -0.11}], "angles_degrees": {"C–P–C": [99], "C–P–O": [98, 100]}, "zero_point_energy_eV": 4.772, "atoms_Å": "P 0.000 0.000 0.000; C -0.145 0.600 -1.721; H -0.223 1.699 -1.717; H 0.728 0.298 -2.321; H -1.056 0.190 -2.180; C 1.650 0.696 0.393; H 2.395 0.406 -0.364; H 1.981 0.337 1.379; H 1.580 1.795 0.434; C 0.623 -2.645 1.835; C -0.133 -2.591 0.512; C -0.054 -3.897 -0.264; O 0.413 -1.566 -0.332; H 1.692 -2.839 1.653; H 0.225 -3.445 2.480; H 0.526 -1.692 2.378; H -1.192 -2.347 0.715; H -0.602 -3.813 -1.214; H 0.995 -4.143 -0.490; H -0.489 -4.722 0.322"}}, {"species": "PMe2(OiPr)⁺", "spin": "doublet", "⟨S²⟩_in_ωB97M-V": 0.75, "starts_relaxed": {"by the learned potential": 26, "by DFT": 3}, "in_ωB97X-D3(BJ)": {"parts": [{"part": "P", "count": 1, "Hirshfeld_charge_e": 0.49, "Hirshfeld_spin": 0.63}, {"part": "Me", "count": 2, "distances_Å": {"P–C": 1.785}, "Hirshfeld_charge_e": 0.17, "Hirshfeld_spin": 0.09}, {"part": "OiPr", "count": 1, "distances_Å": {"P–O": 1.558}, "Hirshfeld_charge_e": 0.17, "Hirshfeld_spin": 0.18}], "angles_degrees": {"C–P–C": [113], "C–P–O": [107, 113]}, "zero_point_energy_eV": 4.775, "atoms_Å": "P 0.000 0.000 0.000; C 1.644 0.289 -0.631; H 1.604 1.062 -1.411; H 2.036 -0.647 -1.056; H 2.290 0.628 0.196; C -0.032 -1.248 1.287; H 0.560 -0.892 2.147; H 0.414 -2.170 0.886; H -1.064 -1.457 1.602; C -2.975 1.120 0.420; C -1.799 1.586 1.257; C -1.824 3.056 1.612; O -0.541 1.380 0.481; H -3.035 1.692 -0.518; H -3.907 1.280 0.983; H -2.914 0.045 0.180; H -1.690 0.972 2.166; H -0.925 3.344 2.175; H -2.704 3.259 2.239; H -1.893 3.674 0.703"}}], "run_times": ["ωB97X-D3(BJ) relaxations of a neutral species, with its vibrations, and its single points in four functionals and with spin–orbit coupling, and its ions at that structure, its Hartree–Fock orbitals and its dipole in small fields, in PySCF, 2 runs (16 to 20 atoms): 497 to 623 s each on 8 vCPUs (AMD EPYC, Intel Xeon).", "CCSD(T) in a quadruple-zeta basis, in PySCF, 9 runs (16 to 20 atoms): 199 to 5,577 s each on 16 vCPUs (AMD EPYC, Intel Xeon).", "search over the ions' shapes, conformers and spins, with the learned potential OrbMol-v2, 5 runs (4 to 20 atoms): 24 to 86 s each on 4 vCPUs (AMD EPYC).", "ωB97X-D3(BJ) relaxations of a cation, with its vibrations, and its single points in four functionals and with spin–orbit coupling, in PySCF, 2 runs (16 to 20 atoms): 536 to 859 s each on 8 vCPUs (AMD EPYC).", "ωB97X-D3(BJ) relaxations of an anion, in PySCF (20 atoms): 567 s on 8 vCPUs (Intel Xeon).", "search over shapes, conformers and spins, with the learned potential OrbMol-v2 (16 atoms): 32 s on 4 vCPUs (AMD EPYC).", "ωB97X-D3(BJ) relaxations of an anion, with its vibrations, and its single points in four functionals and with spin–orbit coupling, in PySCF (16 atoms): 516 s on 8 vCPUs (AMD EPYC).", "ωB97X-D3(BJ) relaxations of a neutral species, with its vibrations, and its single points in four functionals and with spin–orbit coupling, and its ions at that structure, its Hartree–Fock orbitals and its dipole in small fields, in PySCF, 3 runs (4 to 11 atoms): 35 to 657 s each on 4 vCPUs (AMD EPYC).", "CCSD(T) in a quadruple-zeta basis, in PySCF, 6 runs (4 to 9 atoms): 9 to 168 s each on 4 vCPUs (AMD EPYC).", "ωB97X-D3(BJ) relaxations of a cation, with its vibrations, and its single points in four functionals and with spin–orbit coupling, in PySCF, 3 runs (4 to 11 atoms): 17 to 291 s each on 4 vCPUs (AMD EPYC).", "ωB97X-D3(BJ) relaxations of an anion, with its vibrations, and its single points in four functionals and with spin–orbit coupling, in PySCF, 3 runs (4 to 11 atoms): 29 to 451 s each on 4 vCPUs (AMD EPYC, Intel Xeon).", "CCSD(T) in a quadruple-zeta basis, in PySCF, 3 runs (11 atoms): 56 to 615 s each on 8 vCPUs (AMD EPYC)."]}